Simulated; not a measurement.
{"formula": "Ba3SiF", "space_group": "C2/m", "property": "magnetic ground state among collinear orders", "method": {"name": "r²SCAN+rVV10", "program": "dft", "known_error": "On metals with no moment on V to Ni or in an f shell in our tests, it told rightly whether a magnet has a net moment or is an antiferromagnet in 4 of 7, gave moments to 7 of 18 that have no magnetic order, and made weak magnets' moments several times too large. Its competing phases and elements may have used any of our builds. Put on one zero, their energies agreed within 0.13 meV per atom in nine of ten, but about one magnetic run in fifty ended in another state."}, "notes": ["The moments are spins alone, and a site's is that within a sphere whose radius is about 0.4 of its atom's shortest bond.", "A label such as Ba2 counts that element's sites, in the structure's order.", "The polarisation is averaged over about 0.1 eV.", "r²SCAN+rVV10 can give a metal moments that are too large, or that the real one lacks, and can choose the wrong order."], "caution": "Some of these results are doubtful; see the notes after them.", "values": {"magnetic_order": "ferromagnetic", "kind_of_order_is_decided_in_this_method": false, "net_moment_μB_per_formula_unit": 0.93, "magnetisation_T": 0.06, "site_moments_μB": {"Ba2": 0.11, "Ba3": 0.04}, "spin_polarisation_at_fermi_level_percent": 73, "list_of_orders": [{"order": "parallel spins", "energy_meV_per_magnetic_atom": 0}, {"order": "no moments", "energy_meV_per_magnetic_atom": 92}]}, "structure": {"cell": {"a": 14.701, "b": 4.885, "c": 12.144, "beta": 123.17}, "sites": [["Ba", "4i", 0.1116, 0, 0.4275], ["Ba", "4i", 0.3444, 0, 0.1583], ["Ba", "4i", 0.3676, 0, 0.8363], ["Si", "4i", 0.0485, 0, 0.9351], ["F", "4i", 0.325, 0, 0.5921]], "relaxed_in": "r²SCAN+rVV10", "starting_structure": "a calculated one from the Alexandria database"}, "ground_state": {"method": "r²SCAN+rVV10", "program": "dft", "energy_above_hull_meV_per_atom": 96}, "notes_on_the_results": {"notes": ["By their coarse meshes of k-points, the list's energies can be several meV off.", "The crystal's strongest bonds, judged by their lengths, formed layers before its relaxation, and now form a three-dimensional network.", "The magnetic order is undecided, since a rougher run with opposed spins, which are slight within the atomic spheres, ended near or below parallel spins and wasn't followed up. The values are for the lowest of the other states.", "No state is clearly lower than this one, of those found from seven collinear starts. The list's distances and energies, per magnetic atom, are from rougher runs with fewer k-points, on the structure relaxed from parallel spins. With the two compared states relaxed and with the full k-points, the best other state lies 84 meV per magnetic atom higher. Most of the moment lies outside the spheres of the atoms that count as magnetic, so these energies aren't couplings between those atoms' spins. One rougher run, whose opposed spins are slight within the atomic spheres, ended 1.7 meV per magnetic atom below parallel spins, and isn't counted among the other states. So parallel spins may lead by less or not at all. The atoms that count as magnetic here are 1/3 of the Ba."]}}